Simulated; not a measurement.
{"formula": "SrSeO4", "space_group": "P2_1/c", "property": "point defect", "of": {"defect": "interstitial Li"}, "method": {"name": "r²SCAN supercell at one k-point, searched from several starting structures in PBEsol, corrected for its size, and set against HSE06's band edges", "program": "VASP 6.6.1, with our DFT code for the band edges and the permittivity, and pydefect 0.10.1 for the correction"}, "notes": ["Charges from +1 to −1 were calculated, in a supercell of 72 atoms whose images lie 10.1 Å apart. There, at one mean-value k-point, away from Γ, VASP relaxed seven defect structures with PBEsol, and then, with r²SCAN, the best at each charge that the defect held. A relaxation stops, often at its first step in the second functional, once it is predicted to gain under 4 meV more in the first or 8 meV in the second, and that gain is counted. One that runs out of steps may have up to 50 meV left. The size correction (after Kumagai and Oba) uses a static permittivity of 7.4 to 9.6 by axis.", "Only its likeliest places were calculated, so a lower one may have been missed. Only the nearest neighbours are listed, so longer bonds may be left out. HSE06 often makes so wide a gap too narrow, by a few tenths of an eV or, in the widest, by over 2 eV, so levels may lie further from one edge or both than is given, and one just inside the true gap may be missed. The edges' error also passes into the formation energies of charged states, and of those with a shallow or localised carrier.", "The remaining notes are on the crystal's structure and ground state.", "The gap in r²SCAN is typically 20 to 30% too narrow, by our tests."], "caution": "Some of these results are doubtful; see the notes after them.", "structure": {"cell": {"a": 6.871, "b": 7.355, "c": 8.665, "beta": 127.03}, "sites": [["Sr", "4e", 0.1787, 0.1567, 0.2795], ["Se", "4e", 0.3085, 0.665, 0.1935], ["O", "4e", 0.1165, 0.6621, 0.6148], ["O", "4e", 0.1913, 0.5047, 0.2469], ["O", "4e", 0.3287, 0.6099, 0.0194], ["O", "4e", 0.4108, 0.2152, 0.1241]], "relaxed_in": "r²SCAN", "starting_structure": "a measured one from the Crystallography Open Database"}, "values": {"host_band_gap_eV": 5.96, "stable_charges": [1], "further_charges_may_be_stable": true, "transition_levels": [], "formation_energy_with_fermi_level_at_valence_band_top_eV": {"+1": -2.82}, "formation_energy_with_fermi_level_in_mid_gap_eV": 0.16, "growth_for_these_energies": {"chemical_potentials_from_elements_at_0_K_eV": {"Li": -2.61}, "in_equilibrium_with": ["solid SrSeO₃ from the Materials Project", "solid Li₄SeO₅ from the Materials Project", "solid Sr₃SeO₆ (structure by analogy)"]}}, "ground_state": {"method": "r²SCAN", "program": "our DFT code", "energy_above_hull_meV_per_atom": 0, "magnetic_order": "none"}, "notes_on_the_results": {"notes": ["Aligned by the mean electrostatic potential, HSE06's valence-band top lies 0.84 eV below r²SCAN's, and its conduction-band bottom 0.48 eV above r²SCAN's, whose gap is 4.65 eV with the supercell's settings. Unless it is said below, a deep level stays put while those edges move, so its depth changes by that edge's shift.", "At a charge of +1, it has 4 O at 1.91 to 2.27 Å. At a charge of −1, it has 4 O at 1.93 to 2.06 Å, and one O atom has moved 1.1 Å off its site.", "By these energies the crystal can't form from O₂ at 1000 K and 1 bar (−1.10 eV for O), so the growth that needs the least of that gas is taken, whether or not it is the best. From its element at 0 K, whatever else that would form, it costs 2.61 eV less.", "The following capture's numbers are only for information, and aren't settled, since the energy of one of its two charges isn't. At a charge of −1 the defect can capture a hole from the valence-band top, which frees 3.59 eV. The atoms then move, by 5.6 amu^½ Å in mass-weighted distance, and give 1.73 eV to phonons, so the emission peaks at 1.86 eV. Of that relaxation, 0.39 eV is the correction for the cell's size, mostly for the ions' polarisation beyond it. The motion and its forces are only those within the cell. By the forces that set off that motion, the phonons' mean energy is 30 meV, and so the Huang–Rhys factor is 58. That makes the band 0.53 eV wide at half its height in the cold, and 0.74 eV at 300 K. The two states' parabolas cross 0.50 eV up, which is the classical barrier to capture without light. Any error in HSE06's gap passes into these energies. This capture is at the level (0/−1), 3.59 eV above the valence-band top and 2.37 eV below the conduction-band bottom. That isn't among the levels above, since the state at a charge of 0 misses being stable by 0.45 eV where it comes nearest. In that state, with one unpaired electron and 89% of the atoms' spin on two O and one Se, it has 4 O at 1.96 to 2.05 Å.", "At a charge of −1 the defect has more electrons than its kind usually holds. The extra electrons may be trapped on the host's atoms beside it, and no run shows whether they would be lower if trapped far away.", "At a charge of −1, but for the move of the conduction-band bottom to HSE06's, electrons are bound hardly more deeply than in the perfect crystal, if at all, and may lie on the host. So that charge isn't counted. Whether a charge more negative than +1 is stable isn't known, since that turns on an energy that this method can't give.", "These numbers aren't settled, and are only for information. With the Fermi level at the valence-band top, the formation energy came out at 1.68 eV at a charge of 0 and 5.28 eV at −1. Counted from the valence-band top, the runs put the level (+1/−1) at 4.05 eV.", "With the Fermi level less than 2.82 eV above the valence-band top its energy is below zero, so it would form until it had pushed the Fermi level back."], "on_the_method": {"known_error": "This sort of defect wasn't checked systematically, but donors' levels deeper than 0.1 eV were 0.4 eV from measured ones on average, and anion vacancies' 0.6 eV; formation energies were 0.5 eV off for Schottky and Frenkel pairs, nearly all in halides, and a like calculation of neutral oxygen vacancies was 0.8 eV off."}}, "run_times": {"this_property": ["Our DFT code, r²SCAN single point (24 atoms, 36 k-points): 11 s on 4 vCPUs (AMD EPYC).", "Our DFT code, HSE06 single point with band energies (24 atoms, 20 k-points, bands at 1 k-point): 1.7 min on 16 vCPUs (Intel Xeon).", "Our DFT code, r²SCAN single point with band energies (24 atoms, 60 k-points, bands at 4 k-points): 24 s on 4 vCPUs (Intel Xeon Platinum 8488C).", "Our DFT code, r²SCAN DFPT Γ-point phonons, permittivity and Born charges with their ground state (24 atoms, 36 k-points, further k-points of its own for the field's response): 53 s on 16 vCPUs (AMD EPYC).", "pydefect, finite-size charge corrections, 8 runs: 3 to 4 s each on 4 vCPUs (AMD EPYC), summing to 30 s.", "Its runs, timed or not, include those on the perfect crystal, and any on an element, but not those behind its hull of competing phases."]}}